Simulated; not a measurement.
{"formula": "YPd3S4", "space_group": "Pm-3n", "property": "orbital make-up of the electronic states", "method": {"name": "r²SCAN, with Löwdin's projections of the states", "program": "our DFT code", "known_error": "In our tests on 61 crystals, our DFT code and VASP agreed within 0.05 eV on a centre and 1 point on a share nine times in ten, but another choice of orbitals often changes a share by 10 to 60% of itself, and typically moves a centre by 0.1 eV, or by 0.3 for an early metal's d and 0.7 for a metal's p."}, "notes": ["Our DFT code projects the states on free atoms' orbitals, made orthogonal by Löwdin's method, and our own script averages over energy, so counts and shares are approximate.", "A shell's centre is the mean energy of the middle 80% of its filled states, over all its element's atoms, and its marks are the means around their 10% and 90% points. Its count includes its share of the bonds, so a formally empty shell has one too.", "Energies are from the Fermi level, and states are counted down to −12 eV, or −17 for Y 4d and S 3p. A shell may have gaps between its marks, so its centre is a mean and needn't be a level. Weight in a distant band can pull a mark far out, and the centre too.", "Densities of states are of both spins, and are converged to about 5%, except beside narrow peaks and in dips. Those at the Fermi level are averaged over about 0.1 eV, so beside a steep edge they take in its tail.", "The rest of the states lies in shells that aren't named, such as most elements' outer s, or in no orbital, as between the atoms. Most metals' empty p shells aren't projected on, so their neighbours' counts and shares take in part of that weight.", "The d shell of Y is wide enough to take in part of the neighbours' states, so its weight in the filled states and at the Fermi level can be too high."], "structure": {"cell": {"a": 6.672}, "sites": [["Y", "2a", 0, 0, 0], ["Pd", "6c", 0.25, 0, 0.5], ["S", "8e", 0.25, 0.25, 0.25]], "relaxed_in": "r²SCAN", "starting_structure": "a calculated one from the Materials Project"}, "values": {"filled_shells": {"Y 4d": {"electrons_per_atom": 1.7, "centre_eV": null, "lower_mark_eV": null, "upper_mark_eV": -1.9}, "Pd 4d": {"electrons_per_atom": 9.0, "centre_eV": -3.35, "lower_mark_eV": -6.1, "upper_mark_eV": -1.7}, "S 3p": {"electrons_per_atom": 4.6, "centre_eV": -4.5, "lower_mark_eV": -6.6, "upper_mark_eV": -1.7}}, "states_at_the_fermi_level_per_eV_per_atom": 0.42, "mean_states_per_eV_per_atom_in_ranges_from_the_fermi_level": {"−1.5 to 0 eV": 0.22, "−0.3 to 0 eV": 0.3, "0 to 0.3 eV": 0.24, "0 to 1.5 eV": 0.35}, "shares_at_the_fermi_level_percent": {"Pd 4d": 45, "S 3p": 36, "Y 4d": 1, "the rest": 17}, "states_at_the_fermi_level_per_eV_per_atom_of_its_element": {"Y 4d": 0.025, "Pd 4d": 0.51, "S 3p": 0.31}}, "ground_state": {"method": "r²SCAN", "program": "our DFT code", "energy_above_hull_meV_per_atom": 4, "magnetic_order": "none"}, "notes_on_the_results": {"notes": ["Part of Y 4d lies far down, among the s bands, which pull its lower mark down to −13.5 eV, and can pull its centre too, which comes out at −5.06 eV, so neither is given as a value.", "Within 1.5 eV of the Fermi level the density of states, per eV and atom and averaged over about 0.1 eV, is highest (0.92) at the lower end of that range. Within 1.5 eV of the Fermi level it is lowest (0.020) at −0.95 eV."]}, "run_times": {"this_property": ["Our DFT code, r²SCAN single point with density of states (16 atoms, 6×6×6 k-mesh, 10×10×10 k-mesh for the density of states): 14 s on 16 vCPUs (AMD EPYC)."]}}